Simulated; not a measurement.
{"formula": "Rb2Pt3S4", "space_group": "Fmmm", "property": "point defect", "of": {"defect": "P on S's site"}, "method": {"name": "r²SCAN+rVV10 supercell at one k-point, searched from several starting structures in PBEsol, corrected for its size, and set against HSE06's band edges", "program": "VASP 6.6.1, with our DFT code for the band edges and the permittivity, and pydefect 0.10.1 for the correction", "known_error": "Twenty-four acceptors' levels were 0.26 eV from measured ones on average, and mostly too deep; formation energies were 0.5 eV off for Schottky and Frenkel pairs, nearly all in halides, and a like calculation of neutral oxygen vacancies was 0.8 eV off."}, "notes": ["Charges from +1 to −1 were calculated, in a supercell of 54 atoms whose images lie 10.9 Å apart. There, at one mean-value k-point, away from Γ, VASP relaxed nine defect structures with PBEsol, and then, with r²SCAN+rVV10, the best at each charge that the defect held. A relaxation stops, often at its first step in the second functional, once it is predicted to gain under 4 meV more in the first or 8 meV in the second, and that gain is counted. One that runs out of steps may have up to 50 meV left. The size correction (after Kumagai and Oba) uses a static permittivity of 6.9 to 10.1 by axis.", "The remaining notes are on the crystal's structure and ground state.", "The gap in r²SCAN+rVV10 is typically 20 to 30% too narrow, by our tests."], "caution": "Some of these results are doubtful; see the notes after them.", "structure": {"cell": {"a": 6.344, "b": 10.894, "c": 12.715}, "sites": [["Rb", "8i", 0, 0, 0.3479], ["Pt", "4a", 0, 0, 0], ["Pt", "8e", 0.25, 0.25, 0], ["S", "16m", 0, 0.1671, 0.1172]], "relaxed_in": "r²SCAN+rVV10", "starting_structure": "a measured one from the Crystallography Open Database"}, "values": {"host_band_gap_eV": 2.37, "stable_charges": [1, 0, -1], "transition_levels": [{"charges": "+1/0", "above_valence_band_eV": 0.41, "below_conduction_band_eV": 1.96}, {"charges": "0/-1", "above_valence_band_eV": 0.91, "below_conduction_band_eV": 1.45}], "formation_energy_with_fermi_level_at_valence_band_top_eV": {"+1": 0.93, "0": 1.34, "-1": 2.25}, "formation_energy_with_fermi_level_in_mid_gap_eV": 1.07, "growth_for_these_energies": {"favours_the_defect": "most", "chemical_potentials_from_elements_at_0_K_eV": {"P": -1.15, "S": -0.89}, "in_equilibrium_with": ["the phases into which the crystal would decompose, in its place", "solid PtS from the Materials Project", "solid Rb₂PtS₂ from the Materials Project", "solid Pt₅P₂ from the Materials Project", "solid RbPt₂S₃ (structure by analogy)"]}, "unpaired_electrons": {"+1": 0, "0": 1, "-1": 0}, "capture_of_a_carrier": {"charge_before": 0, "captures": "electron", "zero_phonon_line_eV": 1.45, "relaxation_energy_eV": 0.32, "mean_phonon_energy_meV": 15, "huang_rhys_factor": 21.1, "classical_barrier_to_nonradiative_capture_eV": 0.99, "emission_peak_if_radiative_eV": 1.13, "emission_width_at_300_K_eV": 0.31}}, "ground_state": {"method": "r²SCAN+rVV10", "program": "our DFT code", "energy_above_hull_meV_per_atom": 16, "magnetic_order": "none"}, "notes_on_the_results": {"notes": ["Aligned by the mean electrostatic potential, HSE06's valence-band top lies 0.49 eV below r²SCAN+rVV10's, and its conduction-band bottom 0.35 eV above r²SCAN+rVV10's, whose gap is 1.53 eV with the supercell's settings. These values leave out spin–orbit coupling, which narrows the ground state's gap by 0.02 eV. Unless it is said below, a deep level stays put while those edges move, so its depth changes by that edge's shift.", "At a charge of −1, it has 3 Pt at 2.32 Å, where S had 3 Pt at 2.36 Å. At a charge of 0, with one unpaired electron and 56% of the atoms' spin on three Pt, it has 3 Pt at 2.30 to 2.34 Å, where S had 3 Pt at 2.36 Å. At a charge of +1, it has 3 Pt at 2.29 to 2.35 Å, where S had 3 Pt at 2.36 Å.", "These energies put the crystal 16 meV per atom above its competing phases of other formulas, which is within the functional's error, so it is taken as level with them, which narrows the chemical potentials' range or fixes them.", "At a charge of 0 the defect can capture an electron from the conduction-band bottom, which frees 1.45 eV. The atoms then move, by 5.1 amu^½ Å in mass-weighted distance, and give 0.32 eV to phonons, so the emission peaks at 1.13 eV. Of that relaxation, 0.09 eV is the correction for the cell's size, mostly for the ions' polarisation beyond it. The motion and its forces are only those within the cell. By the forces that set off that motion, the phonons' mean energy is 15 meV, and so the Huang–Rhys factor is 21. That makes the band 0.17 eV wide at half its height in the cold, and 0.31 eV at 300 K. The two states' parabolas cross 0.99 eV up, which is the classical barrier to capture without light. Any error in HSE06's gap passes into these energies. Stiff modes rule the phonons' mean energy, so the Huang–Rhys factor is a lower bound. In our tests in GaN, this method's emission peaks were 0.15 to 0.9 eV too low.", "With the Fermi level less than 0.12 eV below the conduction-band bottom its energy is below zero, so it would form until it had pushed the Fermi level back.", "The level (+1/0) lies inside r²SCAN's own valence band, and would leave the gap if it moved with that edge to HSE06's. Only the nearest neighbours are listed, so longer bonds may be left out.", "Another form of this crystal is 1 meV per atom lower, so this one may be unstable to a distortion that this supercell can't hold."]}, "run_times": {"this_property": ["Our DFT code, r²SCAN single point, 2 runs (9 atoms): 6 s (45 k-points) and 10 s (180 k-points) on 4 vCPUs (AMD EPYC).", "Our DFT code, r²SCAN single point with band energies, 3 runs (9 atoms, 45 k-points): from 6 s (bands at 15 k-points) to 13 s (bands at 60 k-points) on 4 vCPUs (AMD EPYC), summing to 27 s.", "Our DFT code, HSE06 single point with band energies (9 atoms, 45 k-points, bands at 6 k-points): 73 s on 16 vCPUs (Intel Xeon).", "Our DFT code, r²SCAN single point with band energies (9 atoms, 5×5×5 k-mesh, bands at 4 k-points): 12 s on 4 vCPUs (Intel Xeon).", "Our DFT code, r²SCAN DFPT Γ-point phonons, permittivity and Born charges with their ground state (9 atoms, 105 k-points, further k-points of its own for the field's response): 27 s on 16 vCPUs (AMD EPYC).", "pydefect, finite-size charge corrections, 17 runs: 2 to 4 s each on 4 vCPUs (AMD EPYC), summing to 51 s.", "Its runs, timed or not, include those on the perfect crystal, and any on an element, but not those behind its hull of competing phases."]}}